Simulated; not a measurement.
{"formula": "La4Rh3Si", "space_group": "Pmm2", "property": "plasma frequency and Fermi velocity", "method": {"name": "r²SCAN", "program": "The DFT code and BoltzTraP2 26.3.1", "known_error": "In our tests on 28 metals, its plasma frequencies missed the measured ones by 13% in the median and were mostly too high, most of all in the magnets Fe and FeSn, at 1.7 and 2.6 times the measured."}, "notes": ["BoltzTraP2 interpolated the bands from 189 irreducible k-points. The sums over the Fermi surface are at 300 K, without spin–orbit coupling. The plasma frequency is Drude's, unscreened. All electrons are taken to have one mean free path λ, which isn't calculated. Correlations that make electrons heavier are left out."], "structure": {"cell": {"a": 4.209, "b": 4.292, "c": 10.804}, "sites": [["La", "1a", 0, 0, 0], ["La", "1b", 0, 0.5, 0.2905], ["La", "1c", 0.5, 0, 0.5059], ["La", "1d", 0.5, 0.5, 0.7787], ["Rh", "1a", 0, 0, 0.7397], ["Rh", "1b", 0, 0.5, 0.5524], ["Rh", "1c", 0.5, 0, 0.2075], ["Si", "1d", 0.5, 0.5, 0.0844]], "relaxed_in": "r²SCAN", "starting_structure": "a calculated one from the Alexandria database"}, "values": {"plasma_frequency_eV": 2.69, "rms_fermi_velocity_1e5_m_per_s": 3.45, "resistivity_times_mean_free_path_1e-16_ohm_m2": 25.3, "lowest_plasma_frequency_eV": 2.01, "highest_plasma_frequency_eV": 3.0, "resistivity_times_mean_free_path_along_best_axis_1e-16_ohm_m2": 21.0, "resistivity_times_mean_free_path_along_worst_axis_1e-16_ohm_m2": 36.1}, "ground_state": {"method": "r²SCAN", "program": "dft", "energy_above_hull_meV_per_atom": 58, "magnetic_order": "none"}, "notes_on_the_results": {"notes": ["The plasma frequency is 3.00 eV along b, 2.95 along a and 2.01 along c, with a root mean square of 2.69. On their own k-mesh, these sums have 0.57 states per eV and atom at the Fermi level.", "The resistivity times λ is 21.0 × 10⁻¹⁶ Ω m² along b, 23.0 along a and 36.1 along c, with a harmonic mean of 25.3."]}, "run_times": {"this_property": ["r²SCAN single point with band energies (8 atoms, 240 k-points, bands at 82 k-points): 35 s on 4 vCPUs (AMD EPYC).", "r²SCAN single point with band energies, 2 runs (8 atoms, 240 k-points): 13 s (bands at 189 k-points) and 18 s (bands at 320 k-points) on 16 vCPUs (AMD EPYC).", "BoltzTraP2, band interpolation and Boltzmann transport, 2 runs (8 atoms, 6 bands): 4 s (82 irreducible k-points) and 4 s (189 irreducible k-points) on 4 vCPUs (AMD EPYC).", "Together these used 11 vCPU-minutes."]}}